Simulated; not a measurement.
{"material": "ZnO with Li on 4.17% of the cation sites and Al on 4.17% of the cation sites, stress-free", "series": ["ZnO with 2 Li on cation sites and 2 X on cation sites, in a cell of 48 formula units, stress-free: the element X changes", "ZnO with n Li on cation sites and n Al on cation sites, in a cell of 48 formula units, stress-free: the number n changes"], "method": "Plane-wave PAW DFT in our DFT code, with static nuclei, in a neutral periodic cell of 48 formula units, Zn44Li2Al2O48. Structures were searched with the learned potential PET-MAD, which also proposed the steps, and relaxed on r²SCAN+rVV10's forces at the k-point (¼, ¼, ¼). Values in r²SCAN, PBEsol and LDA are each relaxed again in that functional, on its own lattice, and HSE06's are single points on the r²SCAN+rVV10 structures. Energies, gaps and charges are taken on four k-points that include Γ, after a search for lower electronic states, which also tries spin in the main method, and in the others if the gap is narrow. A gap is between the last filled and the first empty level there, a defect's included. The smooth cutoff is centred at 570 eV, or 510 eV in HSE06. The cell's size and c/a are free, and it keeps its hexagonal shape. The cations are in one fixed quasi-random arrangement. Coordinations are Hoppe's effective ones, with their weighted bond lengths. The dopants' and vacancies' sites aren't searched again in the reversed state, so it can differ in energy. Uniform reversal is a climbing elastic band on which the columns of atoms along c are held in step. The atoms are otherwise free. A barrier is its top over the starting state. That top wasn't tested for a second unstable direction, so a lower way may lie beside it. The polarisation is half the charge that a reversal moves along c, by Berry phases. Those phases, and the images' and the reversed state's energies, are at (¼, ¼, ¼). The steepest slope is the field along c at which the band's own path would run downhill throughout. Nothing is relaxed in a field, so it only estimates the intrinsic coercive field. Real films switch by nuclei and moving walls, at lower fields. The free path holds no atoms, and its barrier depends on the cell's size. It was searched with PET-MAD, on which its way between the saddles rests. The other methods have only the saddle that is highest in the main one.", "known_errors": ["The checks against measurements give mean differences, for r²SCAN+rVV10 unless another method is named. Our marks were set beforehand. A value's is in brackets, and changes between compositions or stresses have to be within 50% of their size, with 80% going the right way.", "The polarisation, against the remanent one of AlScN, AlBN, AlYN, AlGdN, GaScN and ZnMgO films: 7% off on 15 values (mark 10%); the changes are 37% off; 6 of 6 go the right way. This met our marks.", "The steepest slope of a uniform reversal's energy against its polarisation, in stress-free cells, against alloy films' coercive fields: 4.0 times as large on 9 values (mark 50%). This missed our marks. In clamped AlScN it's 6 times. Films switch by nuclei and moving walls.", "That slope's relative changes, against those of coercive fields: the changes are 39% off; 12 of 14 go the right way. This met our marks.", "Barriers have no measured values. Other dopants weren't checked, nor the effects of vacancies.", "VASP's r²SCAN+rVV10 differs by 1% on 6 barriers (of 228 meV per formula unit on average).", "In undoped crystals, on 24 barriers (of 409 meV per formula unit on average), the differences from the RPA are 3% for r²SCAN+rVV10, 4% for r²SCAN, 8% for PBEsol, 4% for LDA and 2% for HSE06.", "The free path is searched twice, the second time harder, and the lower sound one is kept. ", "Our DFT code warns that the Berry phases' mesh is coarse, but 2×2×4 k-points changed 7 polarisations by 0.2% at most.", "Another quasi-random arrangement of the dopants changed 12 uniform barriers by 4% on average, and 19 meV per formula unit at most."], "starting_state": {"r²SCAN+rVV10": {"a_A": 3.214, "c_A": 5.173, "c_over_a": 1.609, "mean_u": 0.38, "least_and_most_buckling_of_a_column_A": [0.59, 0.71], "volume_per_cation_site_A3": 23.13, "by_element": {"Zn": {"coordination": 4.0, "bond_A": 1.965, "bader_charge_e": 1.29}, "Li": {"coordination": 4.0, "bond_A": 1.961, "bader_charge_e": 0.89}, "Al": {"coordination": 4.0, "bond_A": 1.786, "bader_charge_e": 2.56}, "O": {"coordination": 3.9, "bond_A": 1.953, "bader_charge_e": -1.32}}}, "gap_eV": {"r²SCAN+rVV10": 1.29, "HSE06": 2.61}}, "uniform_reversal": {"by the layered hexagonal structure": {"motion": "Each buckled layer flattens, and buckles the other way.", "polarisation_uC_per_cm2": {"r²SCAN+rVV10": 85.8, "r²SCAN": 85.3, "PBEsol": 86.0, "LDA": 88.6}, "steepest_slope_as_a_field_there_and_back_MV_per_cm": {"r²SCAN+rVV10": [17.6, 17.4], "r²SCAN": [18.8, 18.6], "PBEsol": [19.1, 18.0], "LDA": [19.4, 18.9]}, "r²SCAN+rVV10": {"anions'_mean_travel_against_the_cations_A": 1.241, "effective_charge_of_an_anion_over_that_travel_e": -2.0, "images": {"charge_switched_uC_per_cm2": [0.0, 6.4, 14.2, 24.5, 38.6, 57.5, 77.2, 110.7, 132.5, 147.1, 157.5, 165.3, 171.7], "largest_force_left_eV_per_A": 0.03}}, "top": {"r²SCAN+rVV10": {"a_A": 3.395, "c_A": 4.436, "c_over_a": 1.306, "mean_u": 0.4895, "least_and_most_buckling_of_a_column_A": [0.04, 0.05], "volume_per_cation_site_A3": 22.14, "by_element": {"Zn": {"coordination": 4.4, "bond_A": 2.017, "bader_charge_e": 1.31}, "Li": {"coordination": 4.1, "bond_A": 2.014, "bader_charge_e": 0.9}, "Al": {"coordination": 4.7, "bond_A": 1.862, "bader_charge_e": 2.58}, "O": {"coordination": 4.3, "bond_A": 2.006, "bader_charge_e": -1.34}}}, "gap_eV": {"r²SCAN+rVV10": 1.43, "HSE06": 2.71}}}}, "lowest_free_path_found": {"search": "PET-MAD relaxed 10 paths, towards 1 reversed state. The one that was kept, by its r²SCAN+rVV10 top, began as the route by the layered hexagonal structure, taken by single columns. It has 20 high summits in PET-MAD, of which r²SCAN+rVV10 refined 2.", "r²SCAN+rVV10": {"barrier_eV_per_cell": 2.94, "barrier_over_the_lowest_uniform_one": 0.63, "columns_at_the_top": {"under a fifth of the way": 15, "on their way": 1, "over four fifths of the way": 8}}, "top": {"r²SCAN+rVV10": {"a_A": 3.233, "c_A": 5.222, "c_over_a": 1.615, "mean_u": 0.4632, "least_and_most_buckling_of_a_column_A": [-0.72, 0.65], "volume_per_cation_site_A3": 23.63, "by_element": {"Zn": {"coordination": 3.9, "bond_A": 1.962, "bader_charge_e": 1.29}, "Li": {"coordination": 3.9, "bond_A": 1.951, "bader_charge_e": 0.89}, "Al": {"coordination": 4.0, "bond_A": 1.782, "bader_charge_e": 2.56}, "O": {"coordination": 3.8, "bond_A": 1.949, "bader_charge_e": -1.33}}}, "gap_eV": {"r²SCAN+rVV10": 1.31, "HSE06": 2.64}}}, "r²SCAN+rVV10_structure_at_the_top_by_the_layered_hexagonal_structure": {"cell_A": [[10.186, 0.0, 0.0], [0.0, 11.762, 0.0], [0.0, 0.0, 8.871]], "fractional_positions": {"Zn": "0.0019 0.9994 0.9729; 0.1689 0.2478 0.9729; 0.9995 0.1666 0.2228; 0.1668 0.4154 0.2200; 0.0024 0.9994 0.4722; 0.1700 0.2494 0.4721; 0.0004 0.1669 0.7222; 0.1696 0.4162 0.7246; 0.9993 0.4994 0.9733; 0.1661 0.7522 0.9729; 0.9992 0.6671 0.2237; 0.1706 0.9194 0.2312; 0.0013 0.4985 0.4719; 0.1685 0.7502 0.4724; 0.0013 0.6658 0.7218; 0.1699 0.9183 0.7140; 0.3338 0.0008 0.9693; 0.4984 0.2524 0.9643; 0.3370 0.1642 0.2307; 0.5014 0.4180 0.2184; 0.4977 0.2554 0.4810; 0.3364 0.1657 0.7146; 0.3346 0.4985 0.9694; 0.4997 0.7514 0.9694; 0.3347 0.6669 0.2194; 0.4976 0.9162 0.2309; 0.4994 0.7485 0.4758; 0.3330 0.6635 0.7259; 0.4975 0.9184 0.7142; 0.6643 0.0001 0.9730; 0.8325 0.2490 0.9729; 0.6638 0.1672 0.2227; 0.8298 0.4182 0.2232; 0.6633 0.0005 0.4721; 0.8323 0.2493 0.4722; 0.6634 0.1682 0.7223; 0.8328 0.4163 0.7222; 0.6645 0.4984 0.9614; 0.8344 0.7513 0.9700; 0.8320 0.9162 0.2234; 0.6616 0.4989 0.4839; 0.8324 0.7501 0.4756; 0.6671 0.6660 0.7264; 0.8328 0.9190 0.7222", "Li": "0.3341 0.0008 0.4753; 0.4982 0.4173 0.7288", "Al": "0.3347 0.4996 0.4743; 0.6666 0.6653 0.2199", "O": "0.9994 0.9985 0.2178; 0.1671 0.2501 0.2181; 0.0006 0.1680 0.4665; 0.1782 0.4230 0.4661; 0.9996 0.9999 0.7170; 0.1665 0.2511 0.7165; 0.0002 0.1670 0.9682; 0.1693 0.4188 0.9678; 0.9998 0.4995 0.2192; 0.1678 0.7494 0.2183; 0.9991 0.6665 0.4663; 0.1678 0.9149 0.4694; 0.0012 0.4989 0.7156; 0.1683 0.7480 0.7167; 0.9994 0.6664 0.9688; 0.1657 0.9155 0.9653; 0.3352 0.9990 0.2086; 0.5007 0.2531 0.2166; 0.3351 0.1679 0.4678; 0.4898 0.4255 0.4605; 0.3341 0.0003 0.7259; 0.5005 0.2543 0.7185; 0.3340 0.1685 0.9672; 0.4975 0.4206 0.9746; 0.3317 0.5011 0.2431; 0.5109 0.7420 0.2172; 0.3350 0.6555 0.4652; 0.4995 0.9121 0.4681; 0.3333 0.5002 0.6894; 0.5022 0.7463 0.7180; 0.3337 0.6636 0.9693; 0.5014 0.9139 0.9666; 0.6656 0.9992 0.2180; 0.8321 0.2516 0.2174; 0.6645 0.1683 0.4666; 0.8307 0.4181 0.4662; 0.6664 0.0002 0.7167; 0.8331 0.2503 0.7174; 0.6658 0.1668 0.9680; 0.8323 0.4173 0.9688; 0.6667 0.5116 0.2167; 0.8216 0.7433 0.2172; 0.6667 0.6654 0.4401; 0.8327 0.9157 0.4661; 0.6671 0.5036 0.7191; 0.8308 0.7486 0.7183; 0.6670 0.6664 0.9942; 0.8330 0.9162 0.9691"}}, "run_times": ["one route's r²SCAN+rVV10 relaxations and elastic bands in our DFT code, with starts and steps from PET-MAD (96 atoms): 619 s on 8 vCPUs (AMD EPYC 9755).", "a search for paths with PET-MAD, and its r²SCAN+rVV10 saddles in our DFT code, 2 runs (96 atoms): 2,458 to 4,538 s each on 16 vCPUs (AMD EPYC 9755, Intel Xeon 6975P-C).", "r²SCAN+rVV10 single points in our DFT code, with a search for lower electronic states and Bader charges (96 atoms): 622 s on 8 vCPUs (AMD EPYC 9755).", "the phases, bands and saddle relaxed again in r²SCAN, in our DFT code, with steps from PET-MAD (96 atoms): 502 s on 8 vCPUs (AMD EPYC 9755).", "r²SCAN single points in our DFT code, with a search for lower electronic states (96 atoms): 180 s on 8 vCPUs (AMD EPYC 9755).", "the phases, bands and saddle relaxed again in PBEsol, in our DFT code, with steps from PET-MAD (96 atoms): 319 s on 8 vCPUs (AMD EPYC 9755).", "PBEsol single points in our DFT code, with a search for lower electronic states (96 atoms): 266 s on 8 vCPUs (AMD EPYC 9755).", "the phases, bands and saddle relaxed again in LDA, in our DFT code, with steps from PET-MAD (96 atoms): 485 s on 8 vCPUs (Intel Xeon 6975P-C).", "LDA single points in our DFT code, with a search for lower electronic states (96 atoms): 91 s on 8 vCPUs (AMD EPYC 9755).", "HSE06 single points in our DFT code, with a search for lower electronic states (96 atoms): 46 s on one H100.", "r²SCAN+rVV10 single points in our DFT code, with a search for lower electronic states and Berry phases (96 atoms): 220 s on 8 vCPUs (AMD EPYC 9755).", "r²SCAN single points in our DFT code, with a search for lower electronic states and Berry phases (96 atoms): 228 s on 8 vCPUs (AMD EPYC 9755).", "PBEsol single points in our DFT code, with a search for lower electronic states and Berry phases (96 atoms): 134 s on 8 vCPUs (AMD EPYC 9755).", "LDA single points in our DFT code, with a search for lower electronic states and Berry phases (96 atoms): 176 s on 8 vCPUs (AMD EPYC 9755)."]}